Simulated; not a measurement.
{"formula": "MnP4O12", "space_group": "Pbcn", "property": "electric field gradients and quadrupole couplings", "method": {"name": "r²SCAN+U (U = 1.7 eV on Mn)", "program": "dft", "known_error": "In our tests on 74 crystals, none a known magnet or with a U, 83 quadrupole couplings lay typically 10% from the measured ones, but small ones can be far off, and in four salts with nearly degenerate d orbitals Fe's Mössbauer splittings were mostly 1.6 to 3 times too large."}, "notes": ["The gradients are for atoms at rest. Vzz is the tensor's principal value of largest size. A coupling is the size of eQVzz/h, for the isotope's tabulated quadrupole moment Q (Stone, IAEA, INDC(NDS)-0833, 2021). A site's number counts its element's sites in the structure's order.", "The gradients are those of the magnetic state, whose order, uneven filling of the orbitals or slight distortion can give a site a gradient or an asymmetry that the structure's symmetry forbids. Where it makes a site's atoms differ, the largest is given. An NQR line leaves out the hyperfine field of that order, which would split it.", "The remaining notes are on the crystal's structure and ground state.", "In our tests on oxides, the gap in r²SCAN with a U missed measured ones by 0.5 eV on average, and was about as often too wide as too narrow.", "r²SCAN+U can choose the wrong magnetic order, or give one to a crystal that really has none."], "caution": "Some of these results are doubtful; see the notes after them.", "values": {"sites": {"Mn": {"Vzz_1e21_V_per_m2": 0.88, "asymmetry": 0.4, "Vzz_axis": "towards a neighbouring O", "isotope": "55Mn", "quadrupole_coupling_size_MHz": 7.03, "highest_NQR_line_MHz": 2.05}, "P1": {"Vzz_1e21_V_per_m2": -9.15, "asymmetry": 0.38}, "P2": {"Vzz_1e21_V_per_m2": -3.63, "asymmetry": 0.82}, "O1": {"Vzz_1e21_V_per_m2": 12.0, "asymmetry": 0.37, "isotope": "17O", "quadrupole_coupling_size_MHz": 7.43, "highest_NQR_line_MHz": 2.17}, "O2": {"Vzz_1e21_V_per_m2": 10.9, "asymmetry": 0.4, "isotope": "17O", "quadrupole_coupling_size_MHz": 6.72, "highest_NQR_line_MHz": 1.96}, "O3": {"Vzz_1e21_V_per_m2": 6.87, "asymmetry": 0.18, "isotope": "17O", "quadrupole_coupling_size_MHz": 4.25, "highest_NQR_line_MHz": 1.27}, "O4": {"Vzz_1e21_V_per_m2": 10.7, "asymmetry": 0.52, "isotope": "17O", "quadrupole_coupling_size_MHz": 6.6, "highest_NQR_line_MHz": 1.89}, "O5": {"Vzz_1e21_V_per_m2": 13.7, "asymmetry": 0.31, "isotope": "17O", "quadrupole_coupling_size_MHz": 8.47, "highest_NQR_line_MHz": 2.49}, "O6": {"Vzz_1e21_V_per_m2": 13.2, "asymmetry": 0.48, "isotope": "17O", "quadrupole_coupling_size_MHz": 8.18, "highest_NQR_line_MHz": 2.35}}}, "structure": {"cell": {"a": 12.614, "b": 8.231, "c": 8.729}, "sites": [["Mn", "4c", 0, 0.1421, 0.25], ["P", "8d", 0.1461, 0.3143, 0.0031], ["P", "8d", 0.1493, 0.0415, 0.5162], ["O", "8d", 0.0622, 0.2991, 0.1271], ["O", "8d", 0.0625, 0.0291, 0.6348], ["O", "8d", 0.1257, 0.4091, 0.8663], ["O", "8d", 0.1211, 0.1442, 0.3788], ["O", "8d", 0.1846, 0.1316, 0.9623], ["O", "8d", 0.2485, 0.1219, 0.5933]], "relaxed_in": "r²SCAN+U (U = 1.7 eV on Mn)", "starting_structure": "a calculated one from the Materials Project"}, "ground_state": {"method": "r²SCAN+U", "program": "dft", "energy_above_hull_meV_per_atom": 32, "magnetic_order": "ferromagnetic", "kind_of_order_is_decided_in_this_method": false}, "notes_on_the_results": {"notes": ["By Löwdin's projections, Mn's d orbitals hold 4.86 electrons, and dxy + dx²−y² − (dxz + dyz)/2 − dz² is +0.01, with z along the axis of Vzz. These counts move charge from anions to cations, so they compare only between sites with like neighbours, and to about 0.03 electron. A positive imbalance makes Vzz more positive, but uneven p orbitals, which aren't counted, often outweigh it.", "Where the asymmetry is near 1, Vzz's sign and axis say little.", "The remaining notes are on the crystal's structure and ground state.", "The magnetic order is undecided, since the lowest states are too close to rank with confidence.", "The gap depends on the order: in r²SCAN+U and on the same k-points, another state, with opposed spins and no net moment, has a gap that is 0.06 eV wider."]}, "run_times": {"this_property": ["r²SCAN+U single point with electric field gradients (68 atoms, 48 k-points, spin-polarised): 68 s on 16 vCPUs (AMD EPYC).", "r²SCAN+U single point (68 atoms, 48 k-points, spin-polarised): 2.4 min on 16 vCPUs (AMD EPYC).", "Together these used 57 vCPU-minutes."]}}